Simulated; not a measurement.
{"formula": "Hf4MoC3N2", "space_group": "R-3m", "property": "electric field gradients and quadrupole couplings", "method": {"name": "r²SCAN", "program": "dft", "known_error": "In our tests on 74 crystals, 83 quadrupole couplings of various elements lay typically 10% from the measured ones, and within 25% four times in five, though small ones can be far off."}, "notes": ["The gradients are for atoms at rest. Vzz is the tensor's principal value of largest size. A coupling is the size of eQVzz/h, for the isotope's tabulated quadrupole moment Q (Stone, IAEA, INDC(NDS)-0833, 2021). A site's number counts its element's sites in the structure's order.", "Spin–orbit coupling is left out, which can move the gradients at and beside Hf. In our tests it moved some heavy elements' by next to nothing, and Bi's in Bi₂Se₃ by over half."], "values": {"sites": {"Hf1": {"Vzz_1e21_V_per_m2": 0.75, "asymmetry": 0.0, "isotope": "177Hf", "quadrupole_coupling_size_MHz": 61.5, "highest_NQR_line_MHz": 13.2}, "Hf2": {"Vzz_1e21_V_per_m2": 6.37, "asymmetry": 0.0, "isotope": "177Hf", "quadrupole_coupling_size_MHz": 519, "highest_NQR_line_MHz": 111}, "Mo": {"Vzz_1e21_V_per_m2": -5.09, "asymmetry": 0.0, "isotope": "95Mo", "quadrupole_coupling_size_MHz": 2.71, "highest_NQR_line_MHz": 0.813}, "C1": {"Vzz_1e21_V_per_m2": 0.35, "asymmetry": 0.0}, "C2": {"Vzz_1e21_V_per_m2": 0.19, "asymmetry": 0.0}, "N": {"Vzz_1e21_V_per_m2": -0.5, "asymmetry": 0.0, "Vzz_axis": "along c", "isotope": "14N", "quadrupole_coupling_size_MHz": 0.248, "highest_NQR_line_MHz": 0.186}}}, "structure": {"cell": {"a": 3.219, "c": 39.104}, "sites": [["Hf", "6c", 0, 0, 0.1997], ["Hf", "6c", 0, 0, 0.3966], ["Mo", "3a", 0, 0, 0], ["C", "3b", 0, 0, 0.5], ["C", "6c", 0, 0, 0.3016], ["N", "6c", 0, 0, 0.0982]], "relaxed_in": "r²SCAN", "starting_structure": "a calculated one, made by putting other elements into a structure from the Materials Project or the Crystallography Open Database and relaxing it with the learned potential PET-OMat"}, "ground_state": {"method": "r²SCAN", "program": "dft", "energy_above_hull_meV_per_atom": 51, "magnetic_order": "none"}, "notes_on_the_results": {"notes": ["By Löwdin's projections, N's p orbital along the axis of Vzz holds 1.43 electrons, and the two across it 1.42 each on average. These counts move charge from anions to cations, so they compare only between sites with like neighbours, and to about 0.03 electron. In our tests an imbalance of under 0.2 electron followed the gradient poorly.", "At Hf1, Hf2, Mo, C1 and C2, a coarser mesh of k-points may change the gradient by up to a quarter, or by 0.04 × 10²¹ V/m² where it is small."]}, "run_times": {"this_property": ["r²SCAN single point with electric field gradients, 2 runs (10 atoms): 11 s (1,600 k-points) and 17 s (3,125 k-points) on 16 vCPUs (AMD EPYC).", "r²SCAN single point (10 atoms, 675 k-points): 26 s on 4 vCPUs (AMD EPYC).", "Together these used 9.2 vCPU-minutes."]}}